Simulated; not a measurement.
{"formula": "RbPaSe2S", "space_group": "P4/mmm", "property": "refractive index and optical absorption", "method": {"name": "r²SCAN+rVV10 by independent particles, moved to HSE06's gap, without excitons, local fields, phonons or spin–orbit coupling", "program": "dft", "known_error": "In our tests on 54 crystals with direct gaps over 1.2 eV, it missed the refractive index measured below the gap by 3% on average, while Abbe numbers were about a quarter too high, and absorption near the edge was often only half the measured."}, "notes": ["If p, d or f levels of Pa form a band edge, spin–orbit coupling mixes them, which can brighten a weak or forbidden transition, though not one that parity forbids, and can shrink the spread between polarisations. r²SCAN+rVV10 misplaces the f levels of Pa, so the transitions from or to them are unreliable.", "The onsets share the error of HSE06's gap. In our three tests on gaps that end in an empty f level, HSE06 without spin–orbit coupling lay 0 to 1.1 eV above the measured optical gap.", "The remaining notes are on the crystal's structure and ground state.", "Few compounds of Pa have been made, so a missing competing phase is likelier than usual.", "With spin–orbit coupling a gap in r²SCAN+rVV10 is usually too narrow, so it needn't be nearer the real one than the gap without."], "caution": "Some of these results are doubtful; see the notes after them.", "values": {"refractive_index_at_long_wavelengths": 2.77, "electronic_permittivity": 7.67, "refractive_index_at_589_nm": 2.9, "refractive_index_at_589_nm_by_polarisation": {"across c": 2.89, "along c": 2.92}, "birefringence_at_long_wavelengths": 0.131, "birefringence_at_589_nm": 0.026, "abbe_number": null, "onset_of_direct_absorption_at_1_per_μm_eV": 1.65, "onset_above_band_gap_eV": 0.06, "onset_of_direct_absorption_at_10_per_μm_eV": 1.76, "direct_absorption_at_589_nm_per_μm": 30, "efficiency_of_an_ideal_solar_cell_0.5_μm_thick_by_direct_absorption_percent": 28.6}, "structure": {"cell": {"a": 5.486, "c": 5.21}, "sites": [["Rb", "1a", 0, 0, 0], ["Pa", "1d", 0.5, 0.5, 0.5], ["Se", "2e", 0, 0.5, 0.5], ["S", "1c", 0.5, 0.5, 0]], "relaxed_in": "r²SCAN+rVV10", "starting_structure": "a calculated one from the Alexandria database"}, "ground_state": {"method": "r²SCAN+rVV10", "program": "dft", "energy_above_hull_meV_per_atom": 8, "magnetic_order": "none"}, "notes_on_the_results": {"notes": ["Every transition is moved up by 0.51 eV, which makes the least direct gap 1.59 eV, as in HSE06. That is also its band gap.", "The transition across r²SCAN+rVV10's least direct gap, at A, is forbidden or nearly so: its Kane energy 2|p|²/m is under 0.01 eV. The first transition at that point whose mean Kane energy is 1 eV or more lies 0.07 eV higher.", "Some polarisation reaches 1 per μm at 1.65 eV, and at 1.79 eV all of them do, a spread of 0.14 eV. By axis, it is first reached at 1.65 eV across c and 1.79 eV along c.", "Up to 9 eV, the mean ε₂, smoothed by 0.1 eV, has peaks of 9.0 at 2.0 eV, 7.0 at 4.0 eV, 6.0 at 5.7 eV and 4.7 at 7.2 eV.", "Light of 589 nm lies above the direct gap, so the index there is the real part of a complex one, which we haven't tested and which can change fast with the wavelength. The mean index doesn't rise from 656 nm to 486, where it is 3.80 and 2.44, so it has no Abbe number.", "Sunlight (AM1.5G) offers 25.7 mA/cm² above the band gap of 1.59 eV, of which a film 500 nm thick on a mirror, with no reflection at its front, absorbs 24.1. With only the radiative loss of a perfect absorber with that gap, a film's efficiency would be 28.6%.", "Spin–orbit coupling, which is left out, narrows the least direct gap by 0.26 eV, and may move the onsets by as much.", "The remaining notes are on the crystal's structure and ground state.", "At its size, the gap in r²SCAN+rVV10 is typically 20 to 40% too narrow, by our tests, and can be under half the real one."]}, "run_times": {"this_property": ["HSE06 single point with band energies (5 atoms, 5×5×5 k-mesh, bands at 7 k-points): 59 s on 16 vCPUs (AMD EPYC).", "r²SCAN+rVV10 single point with independent-particle optics (5 atoms, 108 k-points, 70 bands, k·p interpolation between the k-points): 40 s on 4 vCPUs (AMD EPYC).", "r²SCAN+rVV10 single point with independent-particle optics (5 atoms, 108 k-points, 1 k-point for the optics, 21 empty bands): 16 s on 4 vCPUs (AMD EPYC).", "Together these used 19 vCPU-minutes."]}}